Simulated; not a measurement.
{"material": "amorphous Ti₃₈Nb₃₆Ge₂₆ oxide", "family": "optical oxide films and glasses", "design": {"base": "Ti", "second": "Ge", "second_percent": 26, "third": "Nb", "third_percent": 36, "fourth": null, "fourth_percent": 0}, "nominal_atomic_percent": {"Ge": 8.18, "Nb": 11.32, "O": 68.55, "Ti": 11.95}, "method": "The learned potential PET-MAD-S 1.6 cooled 6 melts of about 101 atoms (starting temperature 3200 to 4000 K) at 71 to 88 K/ps, with its pressure corrected to DFT's, to 45% of their starting temperature, and then to 300 K in a few ps. r²SCAN+rVV10 then relaxed each glass's atoms and volume at 0 K. Springs kept the hot anions from pairing. So fast a quench leaves more disorder than a real glass has, and the composition may really crystallise or unmix. VASP then calculated the cells in r²SCAN+rVV10 at one k-point, without spin. A cell counts as relaxed if no force is over 0.15 eV/Å. A learned potential proposes how the ions follow a strain or a field, and directions in which it slides are pinned. That can leave one cell's modulus a fifth too high. The moduli are Voigt's averages, an upper bound. Neighbours are counted within 1.32 times the cation's usual distance to its three nearest anions, and their means are over the cations. The mean bond length averages each kind of bond's median. The formation energy is from the elements' crystals and molecules, whose runs had their own cutoff and k-meshes, with no correction. The electrons' responses are plain r²SCAN's. The spectrum is of independent electrons on a finer mesh, with the empty bands raised by HSE06's shift. Tauc's line is fitted where α is 30,000 to 200,000 per cm, and no gap is given where it ends well below the cells' lowest transitions. The index is at 633 nm, from ε∞ in a finite field, with that spectrum's dispersion.", "check_against_measurements": {"summary": "Against measurements on dense films and bulk glasses of oxides and oxynitrides, this method's mean error, and its root-mean-square error in a change, were: density 1% low and 5% (45 cases); Young's modulus 18% low and 21% (29 cases); index 1% high and 3% (34 cases); dielectric constant κ 3% low and 37% (76 cases); Tauc gap 13% low and 23% (31 cases, and 1 with no value). Over amorphous materials of all sorts, they were 1% high and 2% for 50 bond lengths, and 1% high and 13% for 53 coordination numbers. No formation energy or thermal conductivity was compared.", "properties": {"density": {"bar": "met", "least_change_taken_as_resolved": "12%"}, "Young's modulus": {"bar": "missed, with an error in a change of 21% (23% among films), against a bar of 11% and 64% for predicting no change", "least_change_taken_as_resolved": "26%"}, "refractive index": {"bar": "missed, with an error in a change of 4.1% among films, against a bar of 3.5% and 19% for predicting no change", "least_change_taken_as_resolved": "7%"}, "dielectric constant κ": {"bar": "missed, with an error in a change of 37% (45% among films), against a bar of 15% and 90% for predicting no change", "least_change_taken_as_resolved": "57%"}, "Tauc gap": {"bar": "missed, with an error in a change of 23%, against a bar of 9% and 39% for predicting no change", "least_change_taken_as_resolved": "26%"}, "mean bond length": {"bar": "missed, with an error in a change of 2.7% among films, against a bar of 2% and 22% for predicting no change", "least_change_taken_as_resolved": "4%"}, "mean coordination number": {"bar": "missed, with an error in a change of 13% (15% among films), against a bar of 10% and 69% for predicting no change", "least_change_taken_as_resolved": "17%"}}}, "density_g_per_cm3": {"mean": 4.092, "standard_error": 0.044, "cells": 6}, "youngs_modulus_gpa": {"mean": 75.507, "standard_error": 4.745, "cells": 6}, "refractive_index": {"mean": 2.108, "standard_error": 0.019, "cells": 4}, "static_dielectric_constant": {"mean": 18.102, "standard_error": 0.134, "cells": 4}, "tauc_gap_ev": {"mean": 4.269, "standard_error": 0.021, "cells": 4}, "mean_coordination": {"mean": 5.158, "standard_error": 0.071, "cells": 6}, "mean_bond_length_angstrom": {"mean": 1.894, "standard_error": 0.006, "cells": 6}, "formation_energy_ev_per_atom": {"mean": -2.709, "standard_error": 0.009, "cells": 6}, "reuss_lower_bound_on_youngs_modulus_gpa": 67.622, "neighbours": {"Ge": {"O": {"number": 4.3, "median_distance_angstrom": 1.763}}, "Nb": {"O": {"number": 5.618, "median_distance_angstrom": 1.956}}, "O": {"Ge": {"number": 0.519, "median_distance_angstrom": 1.763}, "Nb": {"number": 0.923, "median_distance_angstrom": 1.956}, "Ti": {"number": 0.925, "median_distance_angstrom": 1.905}}, "Ti": {"O": {"number": 5.319, "median_distance_angstrom": 1.905}}}, "spectrum": {"note": "Near and below the gap it includes the defect states that so fast a quench leaves.", "photon_energy_ev": [3.3, 3.8, 4.3, 4.8, 5.3, 5.8, 6.3, 6.8, 7.3], "epsilon_2": [0.0, 0.0, 0.029, 1.004, 3.115, 4.785, 5.175, 5.227, 4.878]}, "notes_on_the_results": {"remarks": ["HSE06's highest filled and lowest empty levels at Γ, which may be a defect's, lie 4.33, 4.33, 4.43, 3.95 eV apart in the cells. It puts the six levels on each side of the gap 1.16 eV further apart, on average, than r²SCAN does.", "Tauc's line is fitted to the cells' mean r²SCAN spectrum of independent electrons, raised by that much, where α is 30,000 to 200,000 cm⁻¹. α first reaches 10,000 cm⁻¹ at 4.45 eV and 100,000 cm⁻¹ at 4.85 eV.", "The cells' own indices are 2.138, 2.065, 2.141, 2.087, and those cells' mean density is 4.104 g/cm³."]}, "run_times": ["melt and quench on the learned potential PET-MAD-S 1.6 (with VASP's single points, to correct its pressure), 6 runs (98 to 102 atoms): 4,888 to 8,259 s each on 4 vCPUs (AMD EPYC, Intel Xeon).", "r²SCAN+rVV10 relaxation in VASP, 6 runs (98 to 102 atoms): 801 to 4,302 s each on 16 vCPUs (AMD EPYC, Intel Xeon).", "r²SCAN response to a field in VASP, 4 runs (98 to 102 atoms): 2,058 to 2,855 s each on 16 vCPUs (AMD EPYC, Intel Xeon).", "r²SCAN+rVV10 force constants in VASP, 4 runs (98 to 102 atoms): 1,522 to 2,235 s each on 16 vCPUs (AMD EPYC, Intel Xeon).", "r²SCAN+rVV10 elastic constants in VASP, 6 runs (98 to 102 atoms): 1,863 to 3,617 s each on 16 vCPUs (AMD EPYC, Intel Xeon).", "HSE06 levels in VASP, 4 runs (98 to 102 atoms): 302 to 402 s each on 16 vCPUs (AMD EPYC, Intel Xeon).", "r²SCAN optical spectrum in VASP, 4 runs (98 to 102 atoms): 947 to 1,424 s each on 16 vCPUs (AMD EPYC, Intel Xeon)."]}